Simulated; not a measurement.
{"formula": "SrPdSb", "space_group": "P-6m2", "property": "electric field gradients and quadrupole couplings", "method": {"name": "r²SCAN+rVV10", "program": "our DFT code", "known_error": "In our tests on 74 crystals, 83 quadrupole couplings of various elements lay typically 10% from the measured ones, and within 25% four times in five, though small ones can be far off."}, "notes": ["The gradients are for atoms at rest. Vzz is the tensor's principal value of largest size. A coupling is the size of eQVzz/h, for the isotope's tabulated quadrupole moment Q (Stone, IAEA, INDC(NDS)-0833, 2021).", "Spin–orbit coupling is left out, which can move the gradients at and beside Sb. In our tests it moved some heavy elements' by next to nothing, and Bi's in Bi₂Se₃ by over half.", "The gradient at Pd is what is left of large parts that cancel. In our repeats of gradients over 0.3 × 10²¹ V/m² that passed our other checks, our DFT code's and VASP's sizes differed by over a quarter at 3 of 36 sites of Pd and 12 of 55 of Pt."], "caution": "Some of these results are doubtful; see the notes after them.", "structure": {"cell": {"a": 4.535, "c": 4.508}, "sites": [["Sr", "1a", 0, 0, 0], ["Pd", "1d", "1/3", "2/3", 0.5], ["Sb", "1f", "2/3", "1/3", 0.5]], "relaxed_in": "r²SCAN+rVV10", "starting_structure": "a calculated one, made by putting other elements into a structure from the Materials Project or the Crystallography Open Database and relaxing it with the learned potential PET-OMat"}, "values": {"sites": {"Sr": {"Vzz_1e21_V_per_m2": -2.0, "asymmetry": 0.0, "isotope": "87Sr", "quadrupole_coupling_size_MHz": 14.8, "highest_NQR_line_MHz": 2.46}, "Pd": {"Vzz_1e21_V_per_m2": 8.42, "asymmetry": 0.0, "isotope": "105Pd", "quadrupole_coupling_size_MHz": 134, "highest_NQR_line_MHz": 40.3}, "Sb": {"Vzz_1e21_V_per_m2": -4.28, "asymmetry": 0.0, "Vzz_axis": "along c", "isotope": "121Sb", "quadrupole_coupling_size_MHz": 56.1, "highest_NQR_line_MHz": 16.8}}}, "ground_state": {"method": "r²SCAN+rVV10", "program": "our DFT code", "energy_above_hull_meV_per_atom": 0, "magnetic_order": "none"}, "notes_on_the_results": {"notes": ["At Sb, a coarser mesh of k-points changes the gradient by 9%.", "By Löwdin's projections, Sb's p orbital along the axis of Vzz holds 1.33 electrons, and the two across it 1.20 each on average. These counts move charge from anions to cations, so they compare only between sites with like neighbours, and to about 0.03 electron. In our tests an imbalance of under 0.2 electron followed the gradient poorly.", "At Sr and Pd, a coarser mesh of k-points may change the gradient by up to a quarter, or by 0.04 × 10²¹ V/m² where it is small."]}, "run_times": {"this_property": ["Our DFT code, r²SCAN+rVV10 single point with electric field gradients (3 atoms, 25×25×25 k-mesh): 22 s on 16 vCPUs (AMD EPYC).", "Our DFT code, r²SCAN+rVV10 single point with electric field gradients (3 atoms, 18×18×18 k-mesh): 27 s on 4 vCPUs (AMD EPYC).", "Our DFT code, r²SCAN+rVV10 single point (3 atoms, 15×15×15 k-mesh): 25 s on 4 vCPUs (AMD EPYC).", "Together these used 9.3 vCPU-minutes."]}}